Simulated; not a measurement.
{"series": "Core levels after adsorption of the carboxylic acids, RCOOH, on bare Rh(111)", "what_changes": "the group R", "about": "These values are gathered from the members' own records, and the series may have further members that aren't given here. A pair of members is compared in the methods that have both. The methods disagree on it if two put it in opposite orders, each by more than any stated margin, and it's otherwise too close to tell if one is within that margin. Signs are counted likewise. A percentage is null where the mean size is within the margin. Agreement between methods doesn't show that they're right.", "quantities": [{"quantity": "O 1s binding energy from the Fermi level, in eV", "methods_and_checks": ["Plane-wave PAW DFT in VASP 6.6.1, as the difference of total energies with and without a core hole, corrected on a surface for the hole's periodic images. Each functional takes the same structure, which r²SCAN+rVV10 in our DFT code relaxed, mostly from a learned potential's proposal. Each element's binding energies are tied to one measured line, so the functionals' agreement on their size shows little, and it's their changes between members that test them. The runs have a frozen core, and on our test molecules r²SCAN's 2p shifts of Al, Si, P and S were on average 6 to 7% larger than all-electron PySCF's, by up to 0.6 eV, and some metals' were off by as large a share or more. A small shift whose initial- and final-state parts nearly cancel can be off by a larger one. A member with unlike atoms of an element gives the sort that its note names. Unless the quantity names an element, that atom can be of another element from one member to the next, as the one that binds comes first. Outside metals each face has its own zero, its vacuum level, so a change of binding energy between faces includes that of their potentials, and spectra wouldn't show it as it stands. Members can differ in their site and coverage, and their own records have the known errors."], "members": [{"member": "HCOOH", "note": "1s of O in HCOOH, bonded to C, and to Rh of the surface", "r²SCAN": 532.28, "RPBE": 532.15, "PBEsol": 532.23}, {"member": "AcOH", "note": "1s of O in AcOH, bonded to C, and to Rh of the surface", "r²SCAN": 532.18, "RPBE": 532.05, "PBEsol": 532.13}, {"member": "EtCOOH", "note": "1s of O in EtCOOH, bonded to C, and to Rh of the surface; its sort is unchecked against measurements", "r²SCAN": 532.18, "RPBE": 532.06, "PBEsol": 532.13}, {"member": "CF3COOH", "note": "1s of O in CF3COOH, bonded to C, and to Rh of the surface; its sort is unchecked against measurements", "r²SCAN": 530.21, "RPBE": 530.26, "PBEsol": 530.41}], "agreement": {"margin": 0.1, "all methods": {"on_each_member's_sign": {"agree": 4, "disagree": 0}, "on_each_pair's_order": {"agree": 3, "disagree": 0, "too_close_to_tell": 3}}, "RPBE against r²SCAN": {"on_each_member's_sign": {"agree": 4, "disagree": 0}, "on_each_pair's_order": {"agree": 3, "disagree": 0, "too_close_to_tell": 3}, "mean_difference": -0.0825, "mean_absolute_difference_as_percent_of_the_mean_size": 0.0, "mean_absolute_difference_in_changes_between_members_as_percent_of_their_mean_size": 8.9}, "PBEsol against r²SCAN": {"on_each_member's_sign": {"agree": 4, "disagree": 0}, "on_each_pair's_order": {"agree": 3, "disagree": 0, "too_close_to_tell": 3}, "mean_difference": 0.0125, "mean_absolute_difference_as_percent_of_the_mean_size": 0.0, "mean_absolute_difference_in_changes_between_members_as_percent_of_their_mean_size": 12.1}}}, {"quantity": "shift of the named atom's line from the free molecule's, in eV", "methods_and_checks": ["Plane-wave PAW DFT in VASP 6.6.1, as the difference of total energies with and without a core hole, corrected on a surface for the hole's periodic images. Each functional takes the same structure, which r²SCAN+rVV10 in our DFT code relaxed, mostly from a learned potential's proposal. Each element's binding energies are tied to one measured line, so the functionals' agreement on their size shows little, and it's their changes between members that test them. The runs have a frozen core, and on our test molecules r²SCAN's 2p shifts of Al, Si, P and S were on average 6 to 7% larger than all-electron PySCF's, by up to 0.6 eV, and some metals' were off by as large a share or more. A small shift whose initial- and final-state parts nearly cancel can be off by a larger one. A member with unlike atoms of an element gives the sort that its note names. Unless the quantity names an element, that atom can be of another element from one member to the next, as the one that binds comes first. Outside metals each face has its own zero, its vacuum level, so a change of binding energy between faces includes that of their potentials, and spectra wouldn't show it as it stands. Members can differ in their site and coverage, and their own records have the known errors."], "members": [{"member": "HCOOH", "note": "1s of O in HCOOH, bonded to C, and to Rh of the surface; counted from free HCOOH's O bonded to C", "r²SCAN": -1.46, "RPBE": -1.67, "PBEsol": -1.44}, {"member": "AcOH", "note": "1s of O in AcOH, bonded to C, and to Rh of the surface; counted from free AcOH's O bonded to C", "r²SCAN": -0.87, "RPBE": -1.07, "PBEsol": -0.84}, {"member": "EtCOOH", "note": "1s of O in EtCOOH, bonded to C, and to Rh of the surface; counted from free EtCOOH's O bonded to C; its sort is unchecked against measurements", "r²SCAN": -0.74, "RPBE": -0.92, "PBEsol": -0.7}, {"member": "CF3COOH", "note": "1s of O in CF3COOH, bonded to C, and to Rh of the surface; counted from free CF3COOH's O bonded to C; its sort is unchecked against measurements", "r²SCAN": -4.12, "RPBE": -4.05, "PBEsol": -3.78}], "agreement": {"margin": 0.1, "all methods": {"on_each_member's_sign": {"agree": 4, "disagree": 0}, "on_each_pair's_order": {"agree": 6, "disagree": 0}}, "RPBE against r²SCAN": {"on_each_member's_sign": {"agree": 4, "disagree": 0}, "on_each_pair's_order": {"agree": 6, "disagree": 0}, "mean_difference": -0.13, "mean_absolute_difference_as_percent_of_the_mean_size": 9.2, "mean_absolute_difference_in_changes_between_members_as_percent_of_their_mean_size": 8.0}, "PBEsol against r²SCAN": {"on_each_member's_sign": {"agree": 4, "disagree": 0}, "on_each_pair's_order": {"agree": 6, "disagree": 0}, "mean_difference": 0.108, "mean_absolute_difference_as_percent_of_the_mean_size": 6.0, "mean_absolute_difference_in_changes_between_members_as_percent_of_their_mean_size": 9.0}}}, {"quantity": "C 1s binding energy from the Fermi level, in eV", "methods_and_checks": ["Plane-wave PAW DFT in VASP 6.6.1, as the difference of total energies with and without a core hole, corrected on a surface for the hole's periodic images. Each functional takes the same structure, which r²SCAN+rVV10 in our DFT code relaxed, mostly from a learned potential's proposal. Each element's binding energies are tied to one measured line, so the functionals' agreement on their size shows little, and it's their changes between members that test them. The runs have a frozen core, and on our test molecules r²SCAN's 2p shifts of Al, Si, P and S were on average 6 to 7% larger than all-electron PySCF's, by up to 0.6 eV, and some metals' were off by as large a share or more. A small shift whose initial- and final-state parts nearly cancel can be off by a larger one. A member with unlike atoms of an element gives the sort that its note names. Unless the quantity names an element, that atom can be of another element from one member to the next, as the one that binds comes first. Outside metals each face has its own zero, its vacuum level, so a change of binding energy between faces includes that of their potentials, and spectra wouldn't show it as it stands. Members can differ in their site and coverage, and their own records have the known errors."], "members": [{"member": "HCOOH", "note": "1s of C in HCOOH, bonded to H and 2 O", "r²SCAN": 287.52, "RPBE": 287.29, "PBEsol": 287.35}, {"member": "AcOH", "note": "1s of C in AcOH, bonded to 2 O and C", "r²SCAN": 287.71, "RPBE": 287.45, "PBEsol": 287.57}, {"member": "EtCOOH", "note": "1s of C in EtCOOH, bonded to 2 O and C; its sort is unchecked against measurements", "r²SCAN": 287.62, "RPBE": 287.38, "PBEsol": 287.48}, {"member": "CF3COOH", "note": "1s of C in CF3COOH, bonded to 2 O and C, and to Rh of the surface; its sort is unchecked against measurements", "r²SCAN": 286.34, "RPBE": 286.32, "PBEsol": 286.45}], "agreement": {"margin": 0.1, "all methods": {"on_each_member's_sign": {"agree": 4, "disagree": 0}, "on_each_pair's_order": {"agree": 4, "disagree": 0, "too_close_to_tell": 2}}, "RPBE against r²SCAN": {"on_each_member's_sign": {"agree": 4, "disagree": 0}, "on_each_pair's_order": {"agree": 4, "disagree": 0, "too_close_to_tell": 2}, "mean_difference": -0.187, "mean_absolute_difference_as_percent_of_the_mean_size": 0.1, "mean_absolute_difference_in_changes_between_members_as_percent_of_their_mean_size": 17.3}, "PBEsol against r²SCAN": {"on_each_member's_sign": {"agree": 4, "disagree": 0}, "on_each_pair's_order": {"agree": 4, "disagree": 0, "too_close_to_tell": 2}, "mean_difference": -0.085, "mean_absolute_difference_as_percent_of_the_mean_size": 0.0, "mean_absolute_difference_in_changes_between_members_as_percent_of_their_mean_size": 20.0}}}, {"quantity": "shift from the substrate's own line, of a surface atom that the species has changed, in eV", "methods_and_checks": ["Plane-wave PAW DFT in VASP 6.6.1, as the difference of total energies with and without a core hole, corrected on a surface for the hole's periodic images. Each functional takes the same structure, which r²SCAN+rVV10 in our DFT code relaxed, mostly from a learned potential's proposal. Each element's binding energies are tied to one measured line, so the functionals' agreement on their size shows little, and it's their changes between members that test them. The runs have a frozen core, and on our test molecules r²SCAN's 2p shifts of Al, Si, P and S were on average 6 to 7% larger than all-electron PySCF's, by up to 0.6 eV, and some metals' were off by as large a share or more. A small shift whose initial- and final-state parts nearly cancel can be off by a larger one. A member with unlike atoms of an element gives the sort that its note names. Unless the quantity names an element, that atom can be of another element from one member to the next, as the one that binds comes first. Outside metals each face has its own zero, its vacuum level, so a change of binding energy between faces includes that of their potentials, and spectra wouldn't show it as it stands. Members can differ in their site and coverage, and their own records have the known errors."], "members": [{"member": "HCOOH", "note": "3d5/2 of surface Rh bonded to 9 Rh, and to O of the species", "r²SCAN": -0.14, "RPBE": -0.18, "PBEsol": -0.16}, {"member": "AcOH", "note": "3d5/2 of surface Rh bonded to 9 Rh, and to O of the species", "r²SCAN": -0.12, "RPBE": -0.16, "PBEsol": -0.14}, {"member": "EtCOOH", "note": "3d5/2 of surface Rh bonded to 9 Rh, and to O of the species; its sort is unchecked against measurements", "r²SCAN": -0.11, "RPBE": -0.15, "PBEsol": -0.13}, {"member": "CF3COOH", "note": "3d5/2 of surface Rh bonded to 9 Rh, and to O of the species; its sort is unchecked against measurements", "r²SCAN": -0.21, "RPBE": -0.24, "PBEsol": -0.22}], "agreement": {"margin": 0.1, "all methods": {"on_each_member's_sign": {"agree": 4, "disagree": 0}, "on_each_pair's_order": {"agree": 0, "disagree": 0, "too_close_to_tell": 6}}, "RPBE against r²SCAN": {"on_each_member's_sign": {"agree": 4, "disagree": 0}, "on_each_pair's_order": {"agree": 0, "disagree": 0, "too_close_to_tell": 6}, "mean_difference": -0.0375, "mean_absolute_difference_as_percent_of_the_mean_size": 25.9, "mean_absolute_difference_in_changes_between_members_as_percent_of_their_mean_size": null}, "PBEsol against r²SCAN": {"on_each_member's_sign": {"agree": 4, "disagree": 0}, "on_each_pair's_order": {"agree": 0, "disagree": 0, "too_close_to_tell": 6}, "mean_difference": -0.0175, "mean_absolute_difference_as_percent_of_the_mean_size": 12.1, "mean_absolute_difference_in_changes_between_members_as_percent_of_their_mean_size": null}}}]}